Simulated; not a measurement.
{"formula": "InCm2SbO7", "space_group": "Imma", "property": "Mössbauer parameters", "of": {"nucleus": "121Sb"}, "method": {"name": "r²SCAN", "program": "dft", "known_error": "In our tests its isomer shifts missed 16 measured ones by 0.5 mm/s on average, and its quadrupole couplings missed 83 measured ones of various elements, three of them Sb's, by 10% in the median."}, "notes": ["The parameters are for atoms at rest. Velocities are for the γ ray of 37.13 keV. The coupling is eQVzz, for the ground level's tabulated quadrupole moment Q of −543 mb (Stone, IAEA, INDC(NDS)-0833, 2021).", "The hyperfine field rests on the calculated magnetic order, leaves out its orbital and dipolar parts, and isn't given as a value. At Sb in Pd₂MnSb it was 15% too large (Phys. Rev. C 13, OSTI 7362589).", "The isomer shift is against InSb, from the density at the nucleus by a straight line that is fitted to the measured shifts of 16 sites. In our tests that line put InSb itself at +0.47 mm/s, and not at zero. How well it ranks similar crystals hasn't been tested.", "Spin–orbit coupling is left out, which can move the gradients at and beside In, Cm and Sb. In our tests it moved some heavy elements' by next to nothing, and Bi's in Bi₂Se₃ by over half.", "The gradients are those of the magnetic state, whose order, uneven filling of the orbitals or slight distortion can give a site a gradient or an asymmetry that the structure's symmetry forbids.", "The remaining notes are on the crystal's structure and ground state.", "Nearly all the compounds of Cm from which the hull is built are copies of like elements' compounds, so a missing competing phase is likelier than usual.", "The gap of an oxide of Zn, Cd, In or tetravalent Sn in r²SCAN is often half the real one.", "With spin–orbit coupling a gap in r²SCAN is usually too narrow, so it needn't be nearer the real one than the gap without.", "r²SCAN can choose the wrong magnetic order, or give one to a crystal that really has none."], "values": {"sites": {"Sb": {"isomer_shift_mm_per_s": 7.88, "quadrupole_coupling_mm_per_s": -5.18, "Vzz_1e21_V_per_m2": 11.8, "asymmetry": 0.33, "Vzz_axis": "along b", "contact_hyperfine_field_T": null}}}, "structure": {"cell": {"a": 7.428, "b": 7.583, "c": 10.604}, "sites": [["In", "4c", 0.25, 0.25, 0.25], ["Cm", "4a", 0, 0, 0], ["Cm", "4d", 0.25, 0.25, 0.75], ["Sb", "4b", 0, 0, 0.5], ["O", "4e", 0, 0.25, 0.1504], ["O", "4e", 0, 0.25, 0.5649], ["O", "4e", 0, 0.25, 0.8724], ["O", "16j", 0.1967, 0.0277, 0.376]], "relaxed_in": "r²SCAN", "starting_structure": "a guess, made by putting other elements into another crystal's structure, with its cell estimated from like compounds, by learned potentials and a fit to DFT's volumes"}, "ground_state": {"method": "r²SCAN", "program": "dft", "energy_above_hull_meV_per_atom": 0, "magnetic_order": "ferrimagnetic"}, "notes_on_the_results": {"notes": ["At Sb the calculation gives a contact hyperfine field of size 0.8 T.", "By Löwdin's projections, Sb's valence shell holds 0.99 s and 1.76 p electrons, of which the p orbital along the axis of Vzz holds 0.58 electrons, and the two across it 0.59 each on average. These counts move charge from anions to cations, so they compare only between sites with like neighbours, and to about 0.03 electron. In our tests an imbalance of under 0.2 electron followed the gradient poorly. In a few test crystals an s electron was worth about −19 mm/s of shift, and a p electron +1.", "The remaining notes are on the crystal's structure and ground state.", "Its opposed Cm moments are equal, as in an antiferromagnet, and it counts as ferrimagnetic only because no symmetry relates their sites."]}, "run_times": {"this_property": ["r²SCAN single point with electric field gradients (22 atoms, 5×5×5 k-mesh, spin-polarised): 36 s on 16 vCPUs (Intel Xeon).", "r²SCAN single point (22 atoms, 5×5×5 k-mesh, spin-polarised): 49 s on 16 vCPUs (Intel Xeon).", "Together these used 23 vCPU-minutes."]}}